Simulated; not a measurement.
{"formula": "Fe2O3", "space_group": "Pna2_1", "property": "surface energy and band edges", "of": {"face": "(0 1 1)", "terminations": ["O, with Fe at 0.44 Å, O at 0.59 Å and FeO at 1.16 Å beneath it as cut", "O, with Fe at 0.31 Å, O at 0.66 Å and Fe at 0.88 Å beneath it as cut"]}, "method": {"name": "r²SCAN+U (U = 2.5 eV on Fe) on a slab", "program": "dft"}, "notes": ["The cut breaks 21.2 Fe–O (2.03 to 2.35 Å) bonds per nm², for the two new faces together.", "The slab's two sides differ, so its energy and stress are their means, and any pair of numbers is in the order of the terminations.", "With a U, the d or f electrons at a face may have several states, and no other was sought.", "The slab is bare and stoichiometric. A learned potential (PET-OMat) chose its cut.", "The remaining notes are on the crystal's structure and ground state.", "A real form can lie above another if it is made at high pressure or temperature. DFT can also misrank two forms, as r²SCAN puts rutile above anatase, and hcp Co above bcc.", "In our tests on oxides, the gap in r²SCAN with a U missed measured ones by 0.5 eV on average, and was about as often too wide as too narrow.", "r²SCAN+U can choose the wrong magnetic order, or give one to a crystal that really has none."], "caution": "Some of these results are doubtful; see the notes after them.", "values": {"mean_surface_energy_J_per_m2": null, "ionisation_energy_eV": null, "electron_affinity_eV": null}, "structure": {"cell": {"a": 5.096, "b": 8.803, "c": 9.523}, "sites": [["Fe", "4a", 0.185, 0.1493, 0], ["Fe", "4a", 0.1841, 0.4665, 0.2045], ["Fe", "4a", 0.1939, 0.8404, 0.1932], ["Fe", "4a", 0.1985, 0.1523, 0.4177], ["O", "4a", 0.0143, 0.0131, 0.5705], ["O", "4a", 0.0232, 0.6734, 0.0741], ["O", "4a", 0.0311, 0.3313, 0.0655], ["O", "4a", 0.1491, 0.8319, 0.8303], ["O", "4a", 0.1499, 0.5024, 0.8011], ["O", "4a", 0.152, 0.1616, 0.8045]], "relaxed_in": "r²SCAN+U (U = 2.5 eV on Fe)", "starting_structure": "a measured one from the Crystallography Open Database", "slab": {"atoms": 120, "thickness_A": 19.4, "surface_cell": {"a": 5.1, "b": 12.97, "gamma": 90.0}}}, "ground_state": {"method": "r²SCAN+U", "program": "dft", "energy_above_hull_meV_per_atom": 34, "magnetic_order": "ferrimagnetic"}, "notes_on_the_results": {"notes": ["Those differ slightly, which adds to the error of any difference between the runs, and can by itself fail a check.", "As cut, the slab has an electric field inside, from a polar cut or from charge that passes between its sides, and it wasn't relaxed. Another termination of this face needn't have one. Such a field tilts a slab's levels, and makes its energy depend on its thickness. So its figures are unreliable, and none is given as a value.", "The remaining notes are on the crystal's structure and ground state.", "The crystal lies 34 meV per atom above another structure of this formula, a measured one (COD 2101167) in space group R-3c.", "A non-collinear magnetic order, of which none was calculated, is likely to be lower."], "on_the_method": {"known_error": "None applies, since it gives no value."}}, "run_times": {"this_property": ["The learned potential PET-OMat, first guess at the structure, which DFT may not use (40 atoms): 8 s on 4 vCPUs (Intel Xeon).", "The learned potential PET-OMat, screening and relaxations of candidate slabs, 6 runs: from 11 s (at most 96 atoms) to 6.0 min (at most 200 atoms, 10 faces) on 16 vCPUs, summing to 16 min.", "r²SCAN+U single point, 3 runs (120 atoms, spin-polarised, cell with vacuum): from 31 min (8 k-points) to 1.7 h (55 k-points) on 32 vCPUs, summing to 2.8 h.", "r²SCAN+U single point, 11 runs (spin-polarised): from 20 s (40 atoms, 32 k-points) to 7.8 min (240 atoms, 6 k-points, cell with vacuum) on 16 vCPUs (AMD EPYC), summing to 21 min.", "r²SCAN+U single point, with its SCF unconverged, 3 runs (120 atoms, spin-polarised, cell with vacuum): from 74 min (12 k-points) to 5.6 h (77 k-points) on 32 vCPUs, summing to 12 h.", "r²SCAN+U single point, out of memory, 2 runs (120 atoms, spin-polarised, cell with vacuum): 9 s (12 k-points) and 48 s (77 k-points) on 32 vCPUs.", "r²SCAN+U relaxation in a fixed cell, 4 runs (spin-polarised, cell with vacuum): from 1.8 min (80 atoms, 8 k-points, 5 steps) to 11 min (240 atoms, 4 k-points, 5 steps) on 16 vCPUs (AMD EPYC), summing to 21 min.", "r²SCAN+U single point with band energies, 2 runs (spin-polarised, cell with vacuum): 5.3 min (120 atoms, 12 k-points, bands at 18 k-points) and 24 min (240 atoms, 6 k-points, bands at 12 k-points) on 16 vCPUs (AMD EPYC).", "r²SCAN+U single point with band energies (40 atoms, 16 k-points, bands at 1 k-point, spin-polarised): 37 s on 4 vCPUs (AMD EPYC).", "HSE06 single point with band energies (40 atoms, 16 k-points, bands at 1 k-point, spin-polarised): 99 s on 32 vCPUs (AMD EPYC).", "HSE06 single point, 2 runs (spin-polarised, cell with vacuum): 6.3 min (80 atoms, 6 k-points) and 8.6 min (160 atoms, 2 k-points) on 16 vCPUs (AMD EPYC).", "Together these used 507 vCPU-hours.", "These runs were for 4 cuts of its faces together."]}}